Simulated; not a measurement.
{"property": "capture of carriers at a defect's level", "host": "monoclinic HfO₂", "formula": "HfO2", "space_group": "P2_1/c", "defect": "Zr on a site of Hf next to a vacancy of O", "symbol": "Zr_Hf–v_O", "level": "(+1/0)", "lies_on": "site 2 of O's 2 kinds (3 Hf at a mean 2.08 Å in the crystal)", "method": "Every value is calculated by DFT, and not measured, in our plane-wave PAW DFT code. Each is under its method's name: the screened hybrid HSE06; DD-r²SCAN, which is r²SCAN with a share of 1/ε∞ = 0.22 of unscreened exact exchange; the middle-range hybrid HISS; or plain r²SCAN, whose gap is too narrow. The cell has 144 sites, on r²SCAN's lattice, with one mean-value k-point and smooth cutoffs centred on 510 eV (HSE06 and HISS) and 540 eV (DD-r²SCAN and r²SCAN). Each charge's start came from a search of many sites, shapes and spins in r²SCAN and HSE06, on an earlier build. HSE06 relaxed those starts. To find two states that a downhill path joins, one charge's structure is then given the other charge and relaxed. Each method relaxed both states at those spins, and followed each along the line through the minima, with closed shells kept unpolarised. Lower electronic states were searched for at both minima's structures, and not at the other points. The points take a looser SCF tolerance than the default, which moved a test's energy by under 0.2 meV. Where the carrier leaves its orbital on the defect, the difference of the two curves is extended as a straight line. Levels have Kumagai and Oba's correction (Phys. Rev. B 89, 195205), and count from that method's own band edges. The ions beyond the cell are added, as a second vibration that a point charge displaces, to the relaxation energies, Huang–Rhys factors, light, barriers and cross-sections. Cross-sections follow Alkauskas, Yan and Van de Walle (Phys. Rev. B 90, 075202), on each method's anharmonic curves. All take HSE06's electron–phonon coupling with the bands within 26 meV of the edge, uncorrected for the cell's charge, and a point charge's Sommerfeld factor at HSE06's harmonic mean mass. That analysis is by our own code. There is no spin–orbit coupling, dispersion term, vibrational entropy or narrowing of the gap by vibrations.", "lab_check": {"result": "This kind missed most of the marks that were set before it was compared with measurements. Only its levels passed. The figures are HSE06's, mostly for Si, Ge and GaN, and no gate oxide or silicon nitride was checked.", "levels": "Passed in HSE06 and DD-r²SCAN, and missed in the other two. 55 of 57 were found, and missed by 0.13 eV on average (10% of the gap), and by up to 0.67. DD-r²SCAN's missed by 0.13, HISS's by 0.18 and r²SCAN's by 0.28. Differences within a host missed by 0.14 eV, which is 90% of their mean size, though those over 0.2 eV had the right sign in 93% of pairs. The only three in oxides (Ga₂O₃ and ZnO) were all about 0.4 eV too shallow (34 to 71% of their depth). HSE06's gaps of GaN and AlN are 8% too narrow, and the other hybrids' 5 to 16% too wide. Oxides' gaps may be further off.", "relaxation_energies": "Missed. 20 were too large by 0.17 eV on average (53% of the measured mean), as an offset and not a factor, and the other hybrids' were larger still. In GaN about 0.07 eV of that comes from how the measured ones are defined. Changes within a host were good to 28%, and those over 0.1 eV had the right sign in 96% of pairs. Ten phonon energies were 37% too low, largely as they leave out the ions beyond the cell.", "light": "Missed. All 16 energies were too low, by 0.45 eV on average (17%; DD-r²SCAN's missed by 12% and HISS's by 11%) and by up to 1.3 in ZnO, though changes over 0.2 eV within a host all had the right sign. Ten widths in GaN were within 11% on average, but their order was unreliable.", "cross_sections": "Missed badly. 30 of 44 got a value. The 16 that release under three times their relaxation energy were off by a median factor of 10, and by up to 10⁵. The other 14 were off by a median factor of about 6,000, and by up to 10¹⁰ or more, nearly all too low, as were all 7 at attractive centres.", "barriers": "Missed. The cross-sections' own had a value for only 11, which missed by 0.02 eV on average, or as much as their size. Of the 16 classical barriers on the curves, 8 were under 0.1 eV, and the rest were 0.12 to 2.3 eV. So a high barrier or a small cross-section here doesn't show that the real capture is slow."}, "known_error": "A random sample, of 69 levels of 25 defects, was repeated in HSE06 in a cell about twice as large, at one k-point. In gaps over 2 eV the levels moved by 0.3% of the gap on average, the relaxation energies by 1.5% of their mean and the barriers by 5% of theirs. In narrower gaps those were 1.3%, 7% and 27%, the last mostly in a few cases. Cross-sections typically moved under twofold, but at worst by over 10⁵ (in Ge). By the later, fuller set of those repeats, about one in nine distances between the minima, and one in seven Huang–Rhys factors, moved by 10% or more. Searching 26 crossings in all coordinates changed their barriers by about 20% of their mean, and lowered 5 by over 0.1 eV. In a small cell, VASP's HSE06 repeated 172 sums of the two relaxation energies to 0.3% of their mean in the wider gaps, and to 0.5% in the narrower. In one more it ended in another electronic state, and was 55% higher. A barrier that rests on an extended curve is rough. Searching 61 defects again, with three times the random moves, found a lower state at 7 of their 183 stable charges (4%).", "definitions": "Q is the mass-weighted distance along the straight line from the higher charge's minimum (x = 0) to the lower's (x = 1). A charge's relaxation energy is its energy at the other's structure above its own minimum. Its phonon energy is from the cell's curvature along Q about that minimum, and its Huang–Rhys factor counts the phonons in its relaxation. A barrier on the curves is the least classical energy at which the two states meet, with the carrier at its band's edge. Tunnelling or a crossing off the line can make a real activation energy far lower, and a repulsive centre's field adds to it. Marcus's is (released − λ)²/4λ, for the mean relaxation energy λ, where the two are within twofold. A capture is inverted if it releases more than the final charge's relaxation energy. Light's energies are vertical ones, between the level and that band's edge. They're given where they lie in the gap and both charges keep the carrier on the defect, and don't show that it glows. A width is at half height, for a Gaussian. It takes one vibration along the line for all those in the cell, and so is narrower than they would give wherever soft and stiff ones both take part. A cross-section is for direct capture by many phonons alone, into one final structure, and is the coefficient over √(3kT/m), with the density-of-states mass. It leaves out capture through excited or hydrogen-like states, other vibrations, Auger capture and light, so a real one can be far larger. The carrier is taken to be in its band, though many oxides trap holes by themselves. A host's atom between the sites, with an empty site beside it, has sometimes just swung aside by about 1 Å, with its bonds whole. A small v is a vacancy.", "notes_with_values_in_HSE06_unless_they_name_another_method": ["In this host HSE06 traps a hole with no defect, about 0.11 eV from its band's edge. So a defect binds one only by as much as its level is deeper than that.", "Some of these results are doubtful; see the notes after them."], "band_gap_eV": {"HSE06": 5.72, "DD-r²SCAN": 6.58, "HISS": 6.58, "r²SCAN": 4.59}, "level_above_valence_band_eV": {"HSE06": 4.11, "DD-r²SCAN": 4.61, "HISS": 4.75, "r²SCAN": 3.36}, "distance_between_the_minima_u½Å": {"HSE06": 3.12, "DD-r²SCAN": 3.09, "HISS": 3.11, "r²SCAN": 3.02}, "longest_move_of_an_atom_Å": {"HSE06": 0.17, "DD-r²SCAN": 0.17, "HISS": 0.17, "r²SCAN": 0.16}, "part_of_each_relaxation_energy_from_ions_beyond_the_cell_eV": 0.28, "states": [{"charge": 1, "net_spin_μB": 1, "structure_in_HSE06": "One Zr lies on a 7-fold site of Hf, with 6 O at 2.03 to 2.24 Å. A 3-fold site of O is empty, 2.14 Å from the Zr.", "relaxation_energy_eV": {"HSE06": 1.04, "DD-r²SCAN": 1.06, "HISS": 1.1, "r²SCAN": 0.97}, "phonon_energy_meV": {"HSE06": 26, "DD-r²SCAN": 26, "HISS": 27, "r²SCAN": 26}, "Huang_Rhys_factor": {"HSE06": 32.0, "DD-r²SCAN": 33.0, "HISS": 34.0, "r²SCAN": 30.0}}, {"charge": 0, "net_spin_μB": 0, "structure_in_HSE06": "One Zr lies on a 7-fold site of Hf, with 6 O at 2.03 to 2.28 Å. A 3-fold site of O is empty, 2.02 Å from the Zr.", "relaxation_energy_eV": {"HSE06": 0.97, "DD-r²SCAN": 0.99, "HISS": 1.03, "r²SCAN": 0.89}, "phonon_energy_meV": {"HSE06": 25, "DD-r²SCAN": 25, "HISS": 26, "r²SCAN": 24}, "Huang_Rhys_factor": {"HSE06": 31.0, "DD-r²SCAN": 31.0, "HISS": 32.0, "r²SCAN": 29.0}}], "electron_capture": {"reaction": "Zr_Hf–v_O(+1) + e⁻ → Zr_Hf–v_O(0)", "centre": "attractive", "energy_released_eV": {"HSE06": 1.61, "DD-r²SCAN": 1.97, "HISS": 1.83, "r²SCAN": 1.23}, "barrier_on_the_curves_eV": {"r²SCAN": 0.04}, "Marcus's_barrier_eV": {"HSE06": 0.09, "DD-r²SCAN": 0.22, "HISS": 0.14, "r²SCAN": 0.02}, "emitted_light_eV": {"HSE06": 0.64, "DD-r²SCAN": 0.98, "HISS": 0.79, "r²SCAN": 0.33}, "its_width_at_0_K_eV": {"HSE06": 0.46, "DD-r²SCAN": 0.47, "HISS": 0.48}, "absorbed_light_that_frees_the_carrier_eV": {"HSE06": 2.64, "DD-r²SCAN": 3.03, "HISS": 2.93, "r²SCAN": 2.19}, "doubts_on_the_cross_section": "An attractive centre often captures much faster through its hydrogen-like states.", "direct_multiphonon_cross_section_at_300_K_cm²": {"HSE06": 1.1e-16, "DD-r²SCAN": 3.2e-18, "HISS": 3e-17, "r²SCAN": 9e-16}, "its_range_among_the_hybrids_in_decades": 1.5, "in_HSE06": {"coupling_eV_per_u½Å": 0.0027, "coupling_taken_at": "Zr_Hf–v_O(0)", "Sommerfeld_factor_at_300_K": 10.0, "coefficient_at_300_K_cm³_per_s": 1.1e-09, "cross_section_cm²": {"150 K": 1.1e-16, "450 K": 1.4e-16}, "its_activation_energy_near_300_K_eV": 0.01}}, "hole_capture": {"reaction": "Zr_Hf–v_O(0) + h⁺ → Zr_Hf–v_O(+1)", "centre": "neutral", "energy_released_eV": {"HSE06": 4.11, "DD-r²SCAN": 4.61, "HISS": 4.75, "r²SCAN": 3.36}, "barrier_on_the_curves_eV": {"DD-r²SCAN": "over 2.5", "HISS": "over 2.5"}, "Marcus's_barrier_eV": {"HSE06": 2.41, "DD-r²SCAN": "over 2.5", "HISS": "over 2.5", "r²SCAN": 1.58}, "emitted_light_eV": {"HSE06": 3.07, "DD-r²SCAN": 3.55, "HISS": 3.65, "r²SCAN": 2.39}, "its_width_at_0_K_eV": {"HSE06": 0.49, "DD-r²SCAN": 0.49, "HISS": 0.5, "r²SCAN": 0.48}, "absorbed_light_that_frees_the_carrier_eV": {"HSE06": 5.08, "DD-r²SCAN": 5.6, "HISS": 5.78, "r²SCAN": 4.25}, "doubts_on_the_cross_section": "In HSE06 the capture releases over three times its relaxation energy, where one vibration gives far too little, and other routes usually take over. The coupling along the line is very weak, as it is where symmetry forbids it, so other vibrations, or a band just past the edge, may carry the capture.", "direct_multiphonon_cross_section_at_300_K_cm²": {"HSE06": "under 1e-24", "DD-r²SCAN": "under 1e-24", "HISS": "under 1e-24", "r²SCAN": "under 1e-24"}, "in_HSE06": {"coupling_eV_per_u½Å": 0.0022, "coupling_taken_at": "Zr_Hf–v_O(+1)", "Sommerfeld_factor_at_300_K": 1.0}}, "agreement_between_methods": {"the_level_lies": {"in the gap's upper half": "HSE06, DD-r²SCAN, HISS and r²SCAN"}, "the_lower_barrier_on_the_curves_is": {"the electron's": "HSE06, DD-r²SCAN, HISS and r²SCAN"}, "the_electron's_capture_is": {"inverted": "HSE06, DD-r²SCAN, HISS and r²SCAN"}, "the_hole's_capture_is": {"inverted": "HSE06, DD-r²SCAN, HISS and r²SCAN"}, "range_of_λ_among_the_hybrids_as_percent_of_its_mean": 6}, "atoms_in_HSE06": {"orbital_that_takes_the_carrier": "By Löwdin's projections at x = 0.5 and one k-point, which can make like atoms differ, it has 30% on Zr1 (mostly d), 24% on Hf1 (mostly d) and 24% on Hf2 (mostly d), and 2% on the half of the atoms that is furthest from the defect.", "bonds_and_near_distances_that_change_most_Å_from_+1_to_0": ["Hf1–Zr1 4.091 → 3.819", "Hf2–Hf1 3.583 → 3.364", "O12–Hf1 2.107 → 2.305", "Hf2–Zr1 3.432 → 3.289", "O5–Zr1 2.195 → 2.284", "O2–Zr1 2.101 → 2.181", "Hf2–O11 2.076 → 2.148", "Hf3–O7 2.238 → 2.169", "O12–Hf4 2.292 → 2.238"], "shortest_distances_between_a_vacancy's_neighbours_Å": ["Hf–Zr 3.43 → 3.29 (3.31 in the perfect crystal)", "Hf–Hf 3.58 → 3.36 (3.41 in the perfect crystal)", "Hf–Zr 4.09 → 3.82 (3.91 in the perfect crystal)"], "columns": "atom | place at x = 0, in Å from the defect's middle | move to x = 1, in Å | moments at x = 0 and 1, in μB | Bader charges likewise", "nearest_atoms": ["Zr1 | -0.90 0.56 -0.14 | 0.10 -0.06 0.01 | 0.30 0.00 | 2.43 2.35", "O1 | 0.39 1.94 -0.87 | -0.01 0.04 0.01 | 0.01 0.00 | -1.36 -1.36", "O2 | -2.40 1.65 0.85 | 0.02 -0.01 0.01 | 0.01 0.00 | -1.39 -1.40", "O3 | -0.07 1.14 1.71 | 0.00 0.00 0.03 | 0.02 0.00 | -1.38 -1.37", "O4 | -1.48 -0.94 -1.53 | 0.00 -0.02 -0.01 | 0.01 0.00 | -1.41 -1.41", "Hf1 | 2.13 -2.15 -0.60 | -0.09 0.12 0.07 | 0.20 0.00 | 2.64 2.36", "O5 | -1.97 1.58 -1.77 | 0.01 -0.01 -0.01 | 0.01 0.00 | -1.40 -1.40", "Hf2 | 1.65 0.14 2.11 | -0.02 -0.05 -0.06 | 0.22 0.00 | 2.56 2.32", "O6 | -1.90 -1.03 1.07 | -0.01 -0.01 0.00 | 0.01 0.00 | -1.41 -1.41", "O7 | 3.03 -1.03 1.01 | 0.11 0.00 0.04 | 0.04 0.00 | -1.45 -1.43", "O8 | 1.28 -1.32 -2.34 | 0.01 -0.04 -0.04 | 0.02 0.00 | -1.38 -1.38", "O9 | 0.48 -1.41 2.72 | 0.00 -0.01 0.04 | 0.02 0.00 | -1.38 -1.38", "O10 | 0.34 -3.09 -0.79 | 0.00 -0.03 -0.03 | 0.02 0.00 | -1.37 -1.37", "O11 | 2.29 1.57 3.47 | 0.00 0.00 -0.01 | 0.01 0.00 | -1.40 -1.41", "O12 | 3.14 -3.60 -1.76 | 0.02 -0.02 -0.01 | 0.01 0.00 | -1.40 -1.41", "Hf3 | 3.85 -2.51 2.48 | 0.00 0.01 0.00 | 0.01 0.00 | 2.77 2.77", "Hf4 | 4.31 -4.68 -0.12 | -0.03 0.03 -0.01 | 0.00 0.00 | 2.77 2.77"]}, "curves_in_HSE06": {"columns": "x | Q in u½Å | the cell's energy in eV above its own minimum, of Zr_Hf–v_O(+1) | of Zr_Hf–v_O(0). Brackets mark a point that the curve leaves out, as one charge's electrons are changing their state there or before it, and a dash one that wasn't obtained.", "points": ["-1.70 | -5.30 | 2.623 | –", "-1.28 | -3.99 | 1.419 | (3.286)", "-0.86 | -2.68 | 0.614 | 2.285", "-0.43 | -1.33 | 0.146 | 1.377", "0.00 | 0.00 | 0.000 | 0.685", "0.25 | 0.78 | 0.048 | 0.388", "0.50 | 1.56 | 0.191 | 0.174", "0.75 | 2.34 | 0.427 | 0.044", "1.00 | 3.12 | 0.753 | 0.000", "1.45 | 4.51 | 1.564 | 0.145", "1.91 | 5.94 | 2.703 | 0.609", "2.36 | 7.37 | 4.149 | 1.411", "2.83 | 8.82 | 5.961 | 2.612"]}, "host_crystal": {"primitive_cell_Å": ["5.1136 0.0000 -0.0068", "0.0000 5.1816 0.0000", "-0.8647 0.0000 5.2237"], "supercell_matrix": [[-1, 2, -1], [1, 2, 1], [2, -1, -1]], "nearest_image_Å": 12.4, "means_over_directions_in_r²SCAN": {"optical_permittivity": 4.55, "static_permittivity": 17.6, "mean_longitudinal_optical_phonon_meV": 83}, "masses_of_one_band_and_valley_in_HSE06": {"electron": {"density_of_states": 1.6, "harmonic_mean": 1.3}, "hole": {"density_of_states": 3.1, "harmonic_mean": 2.7}}}, "notes_on_the_results": {"notes_with_values_in_HSE06_unless_they_name_another_method": ["This Zr_Hf–v_O(0) lies 0.08 eV above the lowest that was found at that charge, which lies on site 1 of O's 2 kinds (4 Hf at a mean 2.20 Å in the crystal). The level between the two charges' lowest states, which needs a change of site, is at 4.04 eV from the valence band's edge."]}, "run_times": ["HSE06 relaxation and search for lower electronic states in our DFT code, 3 runs (143 atoms): 27 to 30 s each on one H200.", "HSE06 relaxation and search for lower electronic states in our DFT code (143 atoms): 35 s on one H100.", "HSE06 in our DFT code: both charges' relaxations, the points of both curves, and the searches for lower electronic states (143 atoms): 206 s on one H200.", "HSE06 relaxation of the perfect supercell, and band edges in the primitive cell, in our DFT code (144 atoms): 19 s on one H200.", "HSE06 electron–phonon couplings with the band edges in our DFT code (143 atoms): 140 s on one H200.", "DD-r²SCAN in our DFT code: both charges' relaxations, the points of both curves, and the searches for lower electronic states (143 atoms): 260 s on one H200.", "DD-r²SCAN relaxation of the perfect supercell, and band edges in the primitive cell, in our DFT code (144 atoms): 17 s on one H200.", "HISS in our DFT code: both charges' relaxations, the points of both curves, and the searches for lower electronic states (143 atoms): 254 s on one H200.", "HISS relaxation of the perfect supercell, and band edges in the primitive cell, in our DFT code (144 atoms): 49 s on one H200.", "r²SCAN in our DFT code: both charges' relaxations, the points of both curves, and the searches for lower electronic states (143 atoms): 1,264 s on 32 vCPUs (Intel Xeon).", "r²SCAN relaxation of the perfect supercell, and band edges in the primitive cell, in our DFT code (144 atoms): 20 s on 32 vCPUs (AMD EPYC)."]}